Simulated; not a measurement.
{"formula": "SrCuGe2", "space_group": "Cmcm", "property": "orbital make-up of the electronic states", "method": {"name": "r²SCAN, with Löwdin's projections of the states", "program": "our DFT code", "known_error": "In our tests on 61 crystals, our DFT code and VASP agreed within 0.05 eV on a centre and 1 point on a share nine times in ten, but another choice of orbitals often changes a share by 10 to 60% of itself, and typically moves a centre by 0.1 eV, or by 0.3 for an early metal's d and 0.7 for a metal's p."}, "notes": ["Our DFT code projects the states on free atoms' orbitals, made orthogonal by Löwdin's method, and our own script averages over energy, so counts and shares are approximate.", "A shell's centre is the mean energy of the middle 80% of its filled states, over all its element's atoms, and its marks are the means around their 10% and 90% points. Its count includes its share of the bonds, so a formally empty shell has one too.", "Energies are from the Fermi level, and states are counted down to −12 eV, or −17 for Ge 4s and Ge 4p. A shell may have gaps between its marks, so its centre is a mean and needn't be a level. Weight in a distant band can pull a mark far out, and the centre too.", "Densities of states are of both spins, and are converged to about 5%, except beside narrow peaks and in dips. Those at the Fermi level are averaged over about 0.1 eV, so beside a steep edge they take in its tail.", "The rest of the states lies in shells that aren't named, such as most elements' outer s, or in no orbital, as between the atoms. Most metals' empty p shells aren't projected on, so their neighbours' counts and shares take in part of that weight.", "The empty d shell of Sr is projected on for the shares, and not for the counts.", "The d shell of Sr is wide enough to take in part of the neighbours' states, so its weight at the Fermi level can be too high."], "structure": {"cell": {"a": 4.441, "b": 17.873, "c": 4.163}, "sites": [["Sr", "4c", 0, 0.107, 0.25], ["Cu", "4c", 0, 0.3237, 0.25], ["Ge", "4c", 0, 0.4603, 0.25], ["Ge", "4c", 0, 0.7507, 0.25]], "relaxed_in": "r²SCAN", "starting_structure": "a calculated one from the Open Quantum Materials Database"}, "values": {"filled_shells": {"Cu 3d": {"electrons_per_atom": 9.7, "centre_eV": -3.41, "lower_mark_eV": -4.1, "upper_mark_eV": -2.4}, "Ge 4s": {"electrons_per_atom": 1.6, "centre_eV": -8.47, "lower_mark_eV": -10.7, "upper_mark_eV": -3.2}, "Ge 4p": {"electrons_per_atom": 3.2, "centre_eV": -2.76, "lower_mark_eV": -6.6, "upper_mark_eV": -0.6}}, "states_at_the_fermi_level_per_eV_per_atom": 0.32, "mean_states_per_eV_per_atom_in_ranges_from_the_fermi_level": {"−1.5 to 0 eV": 0.46, "−0.3 to 0 eV": 0.34, "0 to 0.3 eV": 0.33, "0 to 1.5 eV": 0.26}, "shares_at_the_fermi_level_percent": {"Ge 4p": 56, "Sr 4d": 22, "Cu 3d": 11, "Ge 4s": 7, "the rest": 5}, "states_at_the_fermi_level_per_eV_per_atom_of_its_element": {"Sr 4d": 0.28, "Cu 3d": 0.14, "Ge 4s": 0.042, "Ge 4p": 0.36}}, "ground_state": {"method": "r²SCAN", "program": "our DFT code", "energy_above_hull_meV_per_atom": 17, "magnetic_order": "none"}, "notes_on_the_results": {"notes": ["Within 1.5 eV of the Fermi level the density of states, per eV and atom and averaged over about 0.1 eV, is highest (0.59) at −1.15 eV. Within 1.5 eV of the Fermi level it is lowest (0.21) at +0.85 eV."]}, "run_times": {"this_property": ["Our DFT code, r²SCAN single point with density of states, 2 runs (8 atoms, 576 k-points, 3,600-point k-mesh for the density of states): 32 to 70 s each on 16 vCPUs (AMD EPYC).", "Of these, the runs added for the analysis of the shells (methods run: r²SCAN) used 19 vCPU-minutes.", "Of these, the runs added for the analysis of the Fermi level (methods run: r²SCAN) used 8.5 vCPU-minutes.", "A calculation may also rest on runs that weren't added for it."]}}